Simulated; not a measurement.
{"formula": "LaInOSe2", "space_group": "P4/nmm", "property": "Seebeck coefficient against doping and temperature", "of": {"carriers": "holes"}, "method": {"name": "Boltzmann equation at a constant relaxation time, on HSE06's bands with spin–orbit coupling, as our own script fitted them to its levels and r²SCAN's", "program": "The DFT code and BoltzTraP2 26.3.1", "known_error": "In our only tests with gaps over 1 eV in r²SCAN, on three oxides and TiCoSb, whose gaps reach 2.2 eV, it fell short of all 14 measured coefficients, typically by a third. Our checks add no k-points between the lines that a note describes, so a value can occasionally be off by several times what they show, above all where many bands cross near an edge, as in a supercell."}, "notes": ["Each mass is that of one parabolic band with as many holes and the same conductivity or Seebeck coefficient.", "The values without an axis are for grains of all orientations side by side.", "While one sign of carrier conducts, the coefficient depends on how the relaxation time changes with energy, and not on its length. The second set of values has scattering in proportion to the density of states, which in doped crystals missed measurements by more, nearly always falling short, and sometimes had the wrong sign.", "Doping only moves the Fermi level in the static crystal's bands, which is crude at 10²¹ per cm³. Phonon drag and polarons are left out, and whether the crystal can be so doped or so heated isn't calculated.", "The remaining notes are on the crystal's structure and ground state.", "The gap in r²SCAN is typically 20 to 30% too narrow, by our tests."], "values": {"net_doping_per_cm3": [1e+18, 1e+19, 1e+20, 1e+21], "seebeck_coefficient_microvolt_per_K": {"300 K": [460, 267, 108, 54], "600 K": [575, 379, 200, 96], "900 K": [658, 460, 273, 135]}, "seebeck_coefficient_with_scattering_by_density_of_states_microvolt_per_K": {"300 K": [391, 199, 53, 14], "600 K": [494, 298, 120, 28], "900 K": [561, 364, 177, 47]}, "seebeck_coefficient_by_axis_microvolt_per_K": {"a": {"300 K": [463, 271, 111, 52], "600 K": [578, 382, 202, 95], "900 K": [659, 462, 274, 133]}, "c": {"300 K": [418, 222, 38, 102], "600 K": [517, 321, 151, 135], "900 K": [633, 438, 265, 174]}}, "conductivity_over_relaxation_time_1e18_per_ohm_m_s": {"300 K": [0.034, 0.32, 2.5, 16], "600 K": [0.024, 0.24, 2.1, 16], "900 K": [0.02, 0.19, 1.8, 15]}, "conductivity_over_relaxation_time_by_axis_1e18_per_ohm_m_s": {"a": {"300 K": [0.046, 0.45, 3.6, 23], "600 K": [0.034, 0.34, 3.1, 23], "900 K": [0.028, 0.28, 2.7, 21]}, "c": {"300 K": [0.0081, 0.075, 0.37, 1.8], "600 K": [0.0038, 0.036, 0.26, 1.8], "900 K": [0.0025, 0.025, 0.21, 1.8]}}, "undoped_seebeck_coefficient_microvolt_per_K": {"900 K": -115}, "undoped_seebeck_coefficient_with_scattering_by_density_of_states_microvolt_per_K": {"900 K": -55}, "undoped_seebeck_coefficient_by_axis_microvolt_per_K": {"a": {"900 K": -118}, "c": {"900 K": -27}}, "undoped_conductivity_over_relaxation_time_1e18_per_ohm_m_s": {"900 K": 0.00027}, "undoped_conductivity_over_relaxation_time_by_axis_1e18_per_ohm_m_s": {"a": {"900 K": 0.00039}, "c": {"900 K": 3.1e-05}}, "undoped_carriers_of_each_sign_per_cm3": {"900 K": 6300000000000000.0}, "fermi_level_below_the_valence_band_top_eV": {"300 K": [-0.07, -0.01, 0.08, 0.28], "600 K": [-0.22, -0.1, 0.04, 0.26], "900 K": [-0.39, -0.21, -0.02, 0.23]}, "conductivity_mass_in_electron_masses": {"300 K": [0.84, 0.87, 1.1, 1.7], "600 K": [1.2, 1.2, 1.3, 1.8], "900 K": [1.4, 1.4, 1.5, 1.9]}, "seebeck_mass_in_electron_masses": {"300 K": [0.77, 0.78, 0.85, 1.8], "600 K": [0.94, 0.95, 1.0, 1.7], "900 K": [1.2, 1.2, 1.3, 1.8]}, "highest_power_factor_over_relaxation_time_1e10_W_per_m_K2_s": {"300 K": 4.7, "600 K": 15, "900 K": 27}, "doping_at_that_power_factor_per_cm3": {"300 K": 1e+21, "600 K": 1e+21, "900 K": 1e+21}, "seebeck_coefficient_at_that_power_factor_microvolt_per_K": {"300 K": 54, "600 K": 96, "900 K": 135}, "with_a_coefficient_of_at_least_100_microvolt_per_K": {"highest_power_factor_over_relaxation_time_1e10_W_per_m_K2_s": {"300 K": 3.1, "600 K": 14}, "doping_at_that_power_factor_per_cm3": {"300 K": 5e+19, "600 K": 9e+20}, "seebeck_coefficient_at_that_power_factor_microvolt_per_K": {"300 K": 148, "600 K": 100}}, "gap_of_these_bands_eV": 1.59}, "structure": {"origin_choice": 2, "cell": {"a": 4.134, "c": 13.49}, "sites": [["La", "2c", 0.25, 0.25, 0.0901], ["In", "2c", 0.25, 0.25, 0.6085], ["O", "2a", 0.75, 0.25, 0], ["Se", "2c", 0.25, 0.25, 0.4129], ["Se", "2c", 0.25, 0.25, 0.7944]], "relaxed_in": "r²SCAN", "starting_structure": "a calculated one, made by putting other elements into a structure from the Materials Project or the Crystallography Open Database and relaxing it with the learned potential PET-OMat"}, "ground_state": {"method": "r²SCAN", "program": "dft", "energy_above_hull_meV_per_atom": 0, "magnetic_order": "none"}, "notes_on_the_results": {"notes": ["The bands are r²SCAN's, corrected by a fit to HSE06's own levels at 36 k-points. Near the edges the fit misses a point that is left out of it by about 2 meV, on average.", "The bands have a gap of 1.59 eV, against a gap of 1.05 eV in r²SCAN with spin–orbit coupling. HSE06 places f bands only roughly, so these results would be unreliable if the narrow f bands of La lay near a band edge, which this calculation doesn't tell.", "The sums count the calculated bands' states within 1.2 eV of the band edges, with BoltzTraP2's limit on the Fermi function's argument (fd._FD_XMAX) set to 60. For the second set, our script finds the mean squared velocity at each energy in bins of 0.005 meV, on up to eight randomly shifted k-meshes.", "BoltzTraP2 interpolated the bands from 170 k-points that symmetry leaves distinct, and misses further points near the edges by about 1 meV. The crystal's lattice planes lie up to 13.5 Å apart, so each k-point near a band edge was put on a line of 12 across the zone, at right angles to those planes. As a check, the sums were repeated with lines of half as many, and with a Fourier series that is smoother from one line to the next, each time with other random shifts. That changes the given tables of Seebeck coefficients and conductivities by 4% or less, with a coefficient's size taken as at least 86 μV/K and at most 500.", "The undoped values hang on the gap, and the coefficient above all on the assumption that electrons and holes have the same relaxation time. At 900 K they hold only for a perfect crystal, since a real one's defects can outnumber so few carriers. At 300 and 600 K so few carriers cross the gap that they aren't given.", "The highest power factor is sought among the dopings of 10¹⁷ to 10²¹ per cm³ that give the coefficient the carriers' own sign, and leave the Fermi level within 0.5 eV of the gap. At 300, 600 and 900 K it is still rising at one of those limits. At 300 and 600 K its coefficient is under 100 μV/K in size, so the carriers' own conduction of heat would leave a poor thermoelectric."]}, "run_times": {"this_property": ["r²SCAN+SOC single point with band energies, 2 runs (10 atoms, 36 k-points): 14 s (bands at 30 k-points) and 24 s (bands at 62 k-points) on 16 vCPUs (Intel Xeon).", "r²SCAN+SOC single point with band energies, 3 runs (10 atoms, 36 k-points): from 30 s (bands at 5 k-points) to 33 s (bands at 4 k-points) on 4 vCPUs (Intel Xeon), summing to 95 s.", "Gaussian-process model of a hybrid's correction to the bands, 3 runs: 1 to 2 s each on 4 vCPUs (AMD EPYC), summing to 4 s.", "HSE06+SOC single point with band energies, 2 runs (10 atoms, 16 k-points, light settings): 2.9 min (bands at 12 k-points) and 3.0 min (bands at 18 k-points) on 16 vCPUs (Intel Xeon).", "r²SCAN+SOC single point with band energies (10 atoms, 36 k-points, bands at 103 k-points): 77 s on 16 vCPUs (Intel Xeon).", "BoltzTraP2, band interpolation and Boltzmann transport, 3 runs (10 atoms, 7 bands): from 6 s (107 irreducible k-points) to 8 s (170 irreducible k-points) on 4 vCPUs (AMD EPYC), summing to 22 s.", "Together these used 2.2 vCPU-hours."]}}